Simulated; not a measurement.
{"formula": "Nb4CuSi", "space_group": "P4/mcc", "property": "phonon-limited electrical resistivity", "method": {"name": "Harmonic phonons and their coupling to the electrons by linear response in r²SCAN, without spin–orbit coupling, and then the Boltzmann equation, whose result our own script scales to the converged plasma energy", "program": "dft", "known_error": "In our tests it gave 0.35 to 1.6 times the measured resistivities of 37 compounds, and typically 0.85 times."}, "notes": ["The mesh of phonons stands for a supercell 12 Å wide. The electrons' smearing of 0.4 eV, with which the phonons were calculated, can hide a weak charge-density wave. For the sums over the Fermi surface, the phonons and their coupling were interpolated onto a much denser mesh.", "The resistivity that is given without an axis is the inverse of the conductivity's mean over directions, the mean free path is a mean too, and the plasma energy a root mean square.", "In our tests on 20 superconductors, λ in r²SCAN was typically 1.5 times the value inferred from experiment."], "caution": "Some of these results are doubtful; see the notes after them.", "structure": {"cell": {"a": 6.21, "c": 5.029}, "sites": [["Nb", "8m", 0.1591, 0.3417, 0], ["Cu", "2a", 0, 0, 0.25], ["Si", "2c", 0.5, 0.5, 0.25]], "relaxed_in": "r²SCAN", "starting_structure": "a calculated one from the Materials Project"}, "values": {"resistivity_300K_microohm_cm": 73, "resistivity_by_axis_300K_microohm_cm": {"a": 100, "c": 46}, "resistivity_rise_300K_percent_per_K": 0.36, "resistivity_77K_microohm_cm": 11, "resistivity_of_8nm_wire_along_best_of_three_axes_300K_microohm_cm": 51, "current_weighted_mean_free_path_300K_nm": 2.2, "drude_lifetime_300K_fs": 6.5, "electronic_thermal_conductivity_by_wiedemann_franz_300K_W_per_m_K": 10, "plasma_energy_eV": 3.2, "plasma_energy_by_axis_eV": {"a": 2.7, "c": 4.0}, "root_mean_square_fermi_speed_1e6_m_per_s": 0.27, "states_of_both_spins_at_fermi_level_per_eV_per_atom": 0.88, "electron_phonon_coupling_lambda": 0.67, "transport_electron_phonon_coupling": 0.68, "phonon_energy_below_which_half_of_the_transport_coupling_lies_meV": 16, "phonon_energy_below_which_half_of_the_resistivity_at_77K_lies_meV": 15}, "ground_state": {"method": "r²SCAN", "program": "dft", "energy_above_hull_meV_per_atom": 52, "magnetic_order": "none"}, "notes_on_the_results": {"notes": ["In μΩ cm, the resistivity is 1207 times the transport coupling, λ_tr, over the square of the plasma energy in eV, times 0.96 for how fully 300 K excites the phonons, and times 0.96 for the rest: the current favours the states that scatter least, and the bands change within kT of the Fermi level. The rise with temperature and the value at 77 K are by Ziman's formula, which at 77 K lay 10 to 80% above the full Boltzmann equation in our tests.", "The mean free path is so short that a real crystal's resistivity would begin to saturate, below the value given. The wire is a square one along c, the best of three directions at right angles, whose walls scatter every electron diffusely. Wires in other directions may differ: in our two tests on cubic metals, they gave up to 7% more in NiAl, and about twice as much in ReO₃.", "The mean free path isn't scaled to the converged plasma energy, and its convergence with the mesh for the Fermi surface wasn't checked. With an eighth of the points on the mesh for the Fermi surface, the resistivity comes out within 1%, and the wire's differs by under 1%. The full mesh's density of states is within 3% of the converged one. The phonons' own mesh wasn't refined. At q = (0.5, 0, 0) and q = (0.5, 0, 0.5) in the reciprocal axes of the cell that is given, where a distortion would double the primitive cell, the phonons are merely interpolated, so an instability there could be missed."]}, "run_times": {"this_property": ["r²SCAN single point, 2 runs (12 atoms): 6 s (48 k-points) and 23 s (448 k-points) on 4 vCPUs (AMD EPYC).", "r²SCAN relaxation (12 atoms, 180 k-points, 2 steps): 8 s on 16 vCPUs (AMD EPYC).", "r²SCAN DFPT electron–phonon coupling with its ground state, Boltzmann resistivity and Eliashberg equations (12 atoms, 216 k-points, 8-point q-mesh, 4,096-point fine k- and q-mesh): 29 min on 60 vCPUs (AMD EPYC).", "Together these used 29 vCPU-hours."]}}